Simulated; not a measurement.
{"formula": "Y4InTe2Se", "space_group": "P2/m", "property": "Bader charges", "method": {"name": "r²SCAN+rVV10, with Bader's analysis of the density", "program": "our DFT code", "known_error": "In our tests on over 100 crystals, our DFT code's and VASP's mean charges of an element differed by 0.01 e in the median, and by about 0.3 e at most, in perchlorates, where our DFT code's match a calculation with all the electrons."}, "notes": ["A Bader charge is not an oxidation state: in a salt it's usually smaller, and in an alloy it also counts how the atoms share the space.", "Our own script averages the atoms' charges, and gives any maximum of the density on a bond between two like atoms of a non-metal or metalloid to those atoms.", "Electrons between the atoms, as in an electride, count as an atom's unless the density has a maximum there.", "The values leave out spin–orbit coupling."], "structure": {"cell": {"a": 7.429, "b": 4.242, "c": 7.513, "beta": 108.98}, "sites": [["Y", "2m", 0.2574, 0, 0.7719], ["Y", "2n", 0.2464, 0.5, 0.2355], ["In", "1a", 0, 0, 0], ["Te", "1f", 0, 0.5, 0.5], ["Te", "1g", 0.5, 0, 0.5], ["Se", "1e", 0.5, 0.5, 0]], "relaxed_in": "r²SCAN+rVV10", "starting_structure": "a calculated one from the Alexandria database"}, "values": {"mean_charges_e": {"Y": 1.66, "In": -2.04, "Te": -1.49, "Se": -1.61}, "mean_basin_volumes_Å3": {"Y": 17.2, "In": 39.9, "Te": 40.7, "Se": 33.8}}, "ground_state": {"method": "r²SCAN+rVV10", "program": "our DFT code", "energy_above_hull_meV_per_atom": 46, "magnetic_order": "none"}, "run_times": {"this_property": ["Our DFT code, r²SCAN+rVV10 single point with Bader charges (8 atoms, 384 k-points): 15 s on 16 vCPUs (AMD EPYC)."]}}